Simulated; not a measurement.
{"material": "amorphous SiO₂/largely crystalline HfO₂ with an oxide layer of 50% P and 50% U", "family": "dipole layers between amorphous silica and largely crystalline hafnia", "design": {"dopant": "U", "codopant": "P", "share": 50}, "added_cations_1e14_per_cm2": {"P": 3.63, "U": 3.63}, "method": "Learned potentials made this structure. NEP89 quenched the two films, and PET-MAD relaxed them, and then, with every mass set to 25 u, melted the middle of the stack at 5000 K, held it at 3200 K for 4.5 ps, cooled it to 1400 K in 9 ps and then to 100 K, and relaxed it. r²SCAN at 500 eV (PAW, Γ point, dipole correction) then relaxed it for up to 12 steps, towards 0.12 eV/Å. Atoms tagged 0 stayed where the potentials put them, and those tagged 2 moved as one body. The undoped stacks' and crystalline oxides' values were calculated beforehand in the DFT code, with the same PAW files. A threshold shift is the vacuum step of a blank, which is the same stack with a layer of HfO₂, less this stack's. In trials with P alone, no chain of bonds joined the silica to the hafnia in 3 of 16 cells. The shift of such a cell is that of two separate faces with the oxide between them, and not of a bonded gate stack.", "check_against_measurements": "This method missed its check: for six elements, differences between mean shifts were 0.32 V off, where 0.25 was allowed and predicting no change gives 0.44. That supports a large change's direction, and not its size. The other quantities are unchecked. No measured shift was compared for P. No measured shift was compared for U.", "limits": "There is no silicon channel, gate metal or fixed charge, and the layer was put at the interface by hand. The potentials have no explicit long-range electrostatics. PET-MAD's energies favour large dipoles more than r²SCAN's do, so it probably exaggerates differences between layers. The slab's free faces can set its gap. The melt's height is fixed by an assumed volume for each oxide, which the added thickness mostly repeats.", "note": "This is one small glass. Its step scatters from glass to glass by 0.6 to 1.2 V, depending on the layer, so only the mean of many is a prediction. A state's shares are as the DFT code divides it among the atoms, and another division would give other shares.", "zero_of_the_shifts": "The blank only adds HfO₂ to HfO₂, which should shift nothing, yet its vacuum step lies 0.26 ± 0.05 V from that of the stack with no layer, for an unknown cause. So the zero of these shifts is unsure by about that much, and those from the blank were mostly more negative than the measured ones.", "threshold_shift_of_all_cells_V": {"mean": -0.467, "standard_error": 0.073, "cells": 119, "mean_from_the_stack_with_no_layer": -0.19}, "r2SCAN": {"vacuum_step_hafnia_less_silica_eV": -1.564, "slab_gap_eV": 1.199, "highest_filled_state_shares": {"Si": 0.01, "O": 0.77, "Hf": 0.01, "U": 0.21, "P": 0.0}, "lowest_empty_state_shares": {"Si": 0.0, "O": 0.11, "Hf": 0.0, "U": 0.89, "P": 0.0}, "threshold_shift_V": 0.298, "largest_force_left_eV_per_angstrom": 0.389, "dopants": {"P": {"effective_coordination_number": 3.91, "oxygen_bond_angstrom": 1.533, "share_of_its_oxygens_on_Si": 0.2, "share_of_its_oxygens_on_Hf": 0.33}, "U": {"effective_coordination_number": 4.03, "oxygen_bond_angstrom": 1.981, "share_of_its_oxygens_on_Si": 0.06, "share_of_its_oxygens_on_Hf": 0.38}}, "Si_O_Si_bridges": 46, "oxygens_on_one_Si": 4, "O_O_bonds": 0}, "structure_from_the_learned_potentials": {"cell_angstrom": [10.5, 10.5, 30.0], "elements": "Si O Si O O O O O O Si O O Si O O O Si O O O Si O O O Si O O O O O Si O Si Si Si Si Si Si O O O O O Si Si O O O Si O O Si O Si Si O O Si O Si O O O O Si O O O O O Si O O O O Hf O O O O Hf O O Hf O Hf Hf O O O O O Hf O Hf O Hf O Hf Hf Hf O Hf O Hf O Hf O Hf O O Hf O O Hf O Hf O O O O O O Hf Hf Hf Hf O O O O Hf O O O O O O O O O Hf O O O O U O O P U O U O P O P O O O O O O O O O O O O O O O U P", "tags": "110101100111101110000000111110101111000111001001001010011001101110010001122221121222121211112112111212122211222112112211121112211222222211112212111111111111111111111111111111", "positions_angstrom": [[10.138, 7.139, 13.257], [8.191, 2.194, 12.935], [9.562, 9.841, 6.298], [9.909, 4.088, 10.996], [8.583, 8.67, 5.69], [0.931, 6.94, 14.136], [1.381, 2.103, 11.814], [3.155, 3.699, 7.853], [9.185, 4.072, 5.593], [3.224, 5.637, 11.256], [2.27, 0.475, 9.731], [10.338, 8.119, 11.972], [7.876, 7.79, 9.488], [2.905, 9.26, 7.586], [1.17, 8.606, 9.642], [5.734, 3.569, 9.616], [2.502, 9.444, 9.154], [1.441, 1.63, 7.289], [7.373, 2.01, 5.773], [2.531, 6.176, 7.303], [7.741, 3.559, 6.224], [5.068, 5.57, 7.583], [2.299, 7.861, 5.362], [6.284, 1.317, 8.044], [1.572, 0.587, 11.235], [1.297, 3.096, 9.558], [9.08, 8.838, 9.714], [4.609, 4.901, 11.738], [6.66, 8.257, 10.474], [8.574, 0.166, 7.315], [6.396, 9.054, 11.852], [7.752, 3.458, 7.88], [3.454, 8.708, 11.628], [6.856, 2.582, 8.94], [5.817, 3.971, 11.218], [7.169, 1.653, 11.766], [7.122, 0.737, 6.788], [2.515, 6.272, 5.685], [0.587, 4.054, 7.308], [1.731, 9.813, 15.68], [5.89, 4.262, 19.075], [3.39, 5.708, 9.654], [2.121, 0.061, 5.385], [1.067, 1.28, 5.72], [8.758, 5.248, 11.233], [4.037, 5.784, 5.208], [10.129, 0.573, 5.385], [0.051, 0.029, 11.067], [3.575, 5.255, 8.137], [0.416, 9.106, 6.81], [5.81, 2.524, 11.984], [7.108, 8.424, 6.389], [7.274, 4.639, 11.496], [5.492, 5.781, 6.022], [1.964, 9.177, 6.26], [6.963, 0.063, 11.881], [4.871, 9.029, 12.324], [1.657, 3.068, 8.025], [7.347, 8.009, 7.948], [0.956, 3.521, 11.064], [3.722, 8.839, 10.022], [6.373, 9.893, 6.23], [3.063, 7.134, 11.876], [1.922, 4.721, 11.601], [10.405, 8.981, 10.611], [0.985, 2.749, 5.011], [1.237, 5.369, 5.137], [7.676, 1.985, 10.239], [6.233, 7.219, 5.756], [6.572, 4.59, 5.696], [0.334, 4.105, 5.708], [8.481, 6.329, 9.99], [4.466, 7.158, 17.495], [2.338, 8.173, 23.169], [0.575, 3.239, 24.984], [4.087, 7.059, 23.456], [5.832, 5.652, 22.97], [5.229, 9.349, 19.865], [7.607, 1.757, 21.26], [7.591, 0.432, 24.921], [5.9, 0.388, 20.828], [4.083, 3.243, 24.982], [0.581, 0.43, 24.927], [4.08, 1.808, 23.457], [2.071, 4.052, 18.868], [0.587, 7.056, 23.462], [5.839, 5.469, 20.788], [7.579, 3.242, 24.98], [3.977, 4.326, 20.786], [7.795, 4.346, 20.654], [2.241, 6.688, 19.304], [0.461, 4.343, 20.896], [9.329, 4.392, 24.557], [0.881, 1.779, 17.262], [4.072, 3.163, 19.065], [2.325, 0.396, 22.972], [9.188, 0.453, 20.871], [2.315, 5.83, 16.545], [7.366, 2.829, 19.387], [2.329, 4.391, 24.557], [2.315, 0.472, 20.691], [5.831, 2.924, 23.162], [0.667, 8.062, 19.406], [4.079, 5.683, 24.923], [0.577, 1.806, 23.455], [4.093, 8.491, 24.984], [7.742, 8.228, 19.87], [0.609, 6.911, 21.307], [5.832, 4.393, 24.551], [7.586, 8.492, 24.982], [5.837, 8.176, 23.16], [3.996, 7.876, 19.365], [0.565, 1.223, 21.341], [9.33, 5.652, 22.976], [2.16, 5.345, 20.801], [5.444, 0.144, 16.874], [9.34, 9.644, 24.553], [9.34, 8.174, 23.168], [5.63, 1.867, 19.428], [6.131, 6.87, 19.346], [2.358, 9.036, 20.328], [0.592, 8.489, 24.989], [0.821, 10.413, 18.834], [6.338, 6.811, 17.222], [9.425, 5.548, 20.904], [7.582, 1.808, 23.451], [5.84, 9.641, 24.552], [7.579, 6.823, 21.373], [3.087, 1.616, 15.547], [5.834, 0.399, 22.97], [7.578, 5.684, 24.929], [7.587, 7.059, 23.456], [4.083, 0.432, 24.925], [2.328, 2.92, 23.172], [9.335, 0.399, 22.966], [2.323, 5.648, 22.974], [9.609, 9.163, 20.148], [7.55, 5.201, 16.854], [4.208, 6.835, 21.191], [7.538, 0.414, 19.038], [0.581, 5.681, 24.934], [2.338, 9.641, 24.557], [0.655, 7.866, 17.363], [9.329, 2.926, 23.164], [3.813, 3.442, 17.161], [9.877, 4.288, 17.041], [2.041, 7.751, 15.927], [9.663, 1.778, 19.187], [8.386, 3.658, 15.043], [7.607, 8.136, 14.465], [7.32, 0.128, 16.963], [7.87, 2.811, 17.391], [1.727, 3.913, 16.87], [9.324, 6.843, 19.361], [8.47, 4.019, 16.588], [7.206, 8.183, 12.974], [10.438, 0.954, 18.118], [9.418, 0.215, 17.209], [7.555, 9.506, 15.097], [3.047, 1.357, 18.99], [4.062, 1.261, 21.395], [3.496, 7.94, 14.868], [9.08, 7.708, 14.432], [2.406, 9.908, 12.075], [7.36, 8.469, 17.763], [6.701, 7.191, 15.221], [9.275, 5.926, 12.607], [1.433, 3.752, 15.113], [9.796, 1.538, 14.764], [7.254, 1.497, 15.181], [3.121, 9.281, 17.814], [7.504, 9.649, 21.29], [3.007, 0.418, 16.854], [8.49, 2.1, 14.483]]}, "structure_after_r2SCAN": {"cell_angstrom": [10.5, 10.5, 30.0], "elements": "Si O Si O O O O O O Si O O Si O O O Si O O O Si O O O Si O O O O O Si O Si Si Si Si Si Si O O O O O Si Si O O O Si O O Si O Si Si O O Si O Si O O O O Si O O O O O Si O O O O Hf O O O O Hf O O Hf O Hf Hf O O O O O Hf O Hf O Hf O Hf Hf Hf O Hf O Hf O Hf O Hf O O Hf O O Hf O Hf O O O O O O Hf Hf Hf Hf O O O O Hf O O O O O O O O O Hf O O O O U O O P U O U O P O P O O O O O O O O O O O O O O O U P", "tags": "110101100111101110000000111110101111000111001001001010011001101110010001122221121222121211112112111212122211222112112211121112211222222211112212111111111111111111111111111111", "positions_angstrom": [[10.219, 7.082, 13.191], [8.422, 2.018, 12.725], [9.562, 9.841, 6.298], [9.936, 4.063, 10.977], [8.583, 8.67, 5.69], [0.981, 6.785, 14.089], [1.385, 2.061, 11.806], [3.155, 3.699, 7.853], [9.185, 4.072, 5.593], [3.267, 5.57, 11.264], [2.281, 0.444, 9.747], [10.49, 8.003, 11.892], [7.87, 7.744, 9.468], [2.905, 9.26, 7.586], [1.166, 8.588, 9.567], [5.759, 3.516, 9.649], [2.511, 9.427, 9.149], [1.441, 1.63, 7.289], [7.373, 2.01, 5.773], [2.531, 6.176, 7.303], [7.741, 3.559, 6.224], [5.068, 5.57, 7.583], [2.299, 7.861, 5.362], [6.284, 1.317, 8.044], [1.58, 0.537, 11.248], [1.312, 3.076, 9.557], [9.065, 8.786, 9.754], [4.633, 4.8, 11.755], [6.589, 8.211, 10.356], [8.574, 0.166, 7.315], [6.401, 8.959, 11.763], [7.752, 3.458, 7.88], [3.475, 8.655, 11.62], [6.873, 2.564, 8.927], [5.868, 3.891, 11.25], [7.262, 1.529, 11.675], [7.122, 0.737, 6.788], [2.515, 6.272, 5.685], [0.587, 4.054, 7.308], [1.991, 9.43, 15.535], [5.984, 3.786, 18.771], [3.42, 5.672, 9.665], [2.121, 0.061, 5.385], [1.067, 1.28, 5.72], [8.778, 5.21, 11.22], [4.037, 5.784, 5.208], [10.129, 0.573, 5.385], [0.068, -0.037, 11.075], [3.575, 5.255, 8.137], [0.416, 9.106, 6.81], [5.94, 2.43, 11.997], [7.108, 8.424, 6.389], [7.31, 4.586, 11.518], [5.492, 5.781, 6.022], [1.964, 9.177, 6.26], [7.035, -0.06, 11.828], [4.901, 8.991, 12.298], [1.657, 3.068, 8.025], [7.347, 8.009, 7.948], [0.977, 3.483, 11.064], [3.72, 8.796, 10.013], [6.373, 9.893, 6.23], [3.11, 7.076, 11.868], [1.953, 4.672, 11.609], [10.434, 8.928, 10.576], [0.985, 2.749, 5.011], [1.237, 5.369, 5.137], [7.731, 1.908, 10.16], [6.233, 7.219, 5.756], [6.572, 4.59, 5.696], [0.334, 4.105, 5.708], [8.471, 6.282, 9.979], [4.655, 6.704, 17.184], [2.522, 7.724, 22.895], [0.759, 2.79, 24.71], [4.271, 6.61, 23.182], [6.016, 5.204, 22.696], [5.593, 8.809, 19.62], [7.79, 1.33, 20.976], [7.775, -0.016, 24.647], [6.09, -0.074, 20.585], [4.267, 2.794, 24.708], [0.765, -0.019, 24.653], [4.264, 1.359, 23.183], [2.359, 3.734, 18.598], [0.771, 6.607, 23.188], [5.985, 5.026, 20.501], [7.763, 2.793, 24.706], [4.145, 3.864, 20.554], [7.952, 3.943, 20.336], [2.453, 6.294, 19.009], [0.649, 3.948, 20.571], [9.513, 3.943, 24.283], [1.131, 1.327, 16.947], [4.198, 2.656, 18.837], [2.509, -0.053, 22.698], [9.385, 0.03, 20.586], [2.655, 5.29, 16.092], [7.48, 2.407, 19.128], [2.513, 3.942, 24.283], [2.5, -0.002, 20.468], [6.015, 2.475, 22.888], [0.835, 7.642, 19.1], [4.263, 5.234, 24.649], [0.761, 1.357, 23.181], [4.277, 8.042, 24.71], [7.878, 7.807, 19.607], [0.787, 6.499, 21.019], [6.016, 3.944, 24.277], [7.77, 8.043, 24.708], [6.021, 7.727, 22.886], [4.188, 7.488, 19.041], [0.749, 0.778, 21.069], [9.514, 5.203, 22.702], [2.361, 4.95, 20.506], [5.714, -0.012, 16.778], [9.524, 9.195, 24.279], [9.524, 7.725, 22.895], [5.778, 1.415, 19.242], [6.348, 6.367, 19.025], [2.588, 8.595, 20.039], [0.776, 8.04, 24.715], [1.054, 9.845, 18.421], [6.534, 6.394, 16.931], [9.604, 5.132, 20.618], [7.766, 1.359, 23.177], [6.024, 9.192, 24.278], [7.746, 6.406, 21.099], [3.642, 0.849, 14.908], [6.018, -0.05, 22.696], [7.762, 5.236, 24.655], [7.771, 6.61, 23.182], [4.267, -0.016, 24.652], [2.512, 2.471, 22.898], [9.519, -0.05, 22.692], [2.507, 5.199, 22.7], [9.768, 8.774, 19.788], [7.699, 4.745, 16.641], [4.396, 6.396, 20.892], [7.734, 0.06, 18.735], [0.765, 5.232, 24.66], [2.522, 9.192, 24.284], [0.912, 7.341, 17.089], [9.513, 2.477, 22.89], [3.794, 2.505, 16.882], [10.04, 3.911, 16.945], [2.362, 7.359, 15.742], [9.949, 1.239, 18.858], [8.712, 3.273, 14.868], [7.597, 7.825, 14.227], [7.564, -0.258, 16.7], [8.074, 2.366, 17.156], [1.848, 3.549, 16.634], [9.498, 6.432, 19.08], [8.669, 3.606, 16.407], [7.223, 7.917, 12.738], [10.705, 0.443, 17.776], [9.65, -0.228, 16.819], [7.122, 9.086, 14.919], [3.186, 0.87, 18.802], [4.25, 0.772, 21.145], [3.77, 7.571, 14.645], [9.139, 7.806, 14.266], [2.427, 9.852, 12.071], [7.527, 8.079, 17.476], [6.949, 6.643, 14.904], [9.301, 5.884, 12.597], [1.542, 3.242, 14.917], [10.204, 1.22, 14.332], [7.714, 1.036, 14.916], [3.489, 8.884, 17.496], [7.734, 9.244, 21.028], [3.326, 0.122, 16.509], [8.865, 1.767, 14.202]]}, "run_times": ["melt and quench of 2 cells with the learned potential PET-MAD, 64 runs (174 atoms): 2,369 to 5,615 s each on 4 vCPUs (AMD EPYC, Intel Xeon).", "r²SCAN relaxation, 128 runs (174 atoms): 483 to 8,116 s each on 16 vCPUs (AMD EPYC, Intel Xeon).", "HSE06 single point, 4 runs (174 atoms): 619 to 844 s each on 16 vCPUs (AMD EPYC)."]}